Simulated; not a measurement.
{"formula": "CaCu2SnS4", "space_group": "I-42m", "property": "electric field gradients and quadrupole couplings", "method": {"name": "r²SCAN", "program": "dft", "known_error": "In our tests on 74 crystals, 83 quadrupole couplings of various elements lay typically 10% from the measured ones, and within 25% four times in five, though small ones can be far off."}, "notes": ["The gradients are for atoms at rest. Vzz is the tensor's principal value of largest size. A coupling is the size of eQVzz/h, for the isotope's tabulated quadrupole moment Q (Stone, IAEA, INDC(NDS)-0833, 2021).", "Spin–orbit coupling is left out, which can move the gradients at and beside Sn. In our tests it moved some heavy elements' by next to nothing, and Bi's in Bi₂Se₃ by over half.", "The remaining notes are on the crystal's structure and ground state.", "r²SCAN puts Cu's and Ag's filled d levels too high, so such a compound's gap is typically 0.6 to 1.1 eV too narrow, and can close."], "structure": {"cell": {"a": 5.885, "c": 10.251}, "sites": [["Ca", "2a", 0, 0, 0], ["Cu", "4d", 0, 0.5, 0.25], ["Sn", "2b", 0, 0, 0.5], ["S", "8i", 0.2279, 0.2279, 0.3539]], "relaxed_in": "r²SCAN", "starting_structure": "a calculated one from the Alexandria database"}, "values": {"sites": {"Ca": {"Vzz_1e21_V_per_m2": 1.86, "asymmetry": 0.0, "isotope": "43Ca", "quadrupole_coupling_size_MHz": 1.83, "highest_NQR_line_MHz": 0.393}, "Cu": {"Vzz_1e21_V_per_m2": 1.92, "asymmetry": 0.0, "Vzz_axis": "along c", "isotope": "63Cu", "quadrupole_coupling_size_MHz": 10.2, "highest_NQR_line_MHz": 5.1}, "Sn": {"Vzz_1e21_V_per_m2": -1.83, "asymmetry": 0.0}, "S": {"Vzz_1e21_V_per_m2": 11.7, "asymmetry": 0.71, "isotope": "33S", "quadrupole_coupling_size_MHz": 19.7, "highest_NQR_line_MHz": 10.6}}}, "ground_state": {"method": "r²SCAN", "program": "dft", "energy_above_hull_meV_per_atom": 93, "magnetic_order": "none"}, "notes_on_the_results": {"notes": ["By Löwdin's projections, Cu's d orbitals hold 9.81 electrons, and dxy + dx²−y² − (dxz + dyz)/2 − dz² is −0.04, with z along the axis of Vzz. These counts move charge from anions to cations, so they compare only between sites with like neighbours, and to about 0.03 electron. A positive imbalance makes Vzz more positive, but uneven p orbitals, which aren't counted, often outweigh it."]}, "run_times": {"this_property": ["r²SCAN single point with electric field gradients (8 atoms, 245 k-points): 12 s on 4 vCPUs (AMD EPYC).", "r²SCAN single point (8 atoms, 245 k-points): 19 s on 4 vCPUs (AMD EPYC).", "Together these used 2.1 vCPU-minutes."]}}